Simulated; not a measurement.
{"formula": "C28H16Cu2F8N2O10", "space_group": "P-1", "property": "effective masses", "method": {"name": "r²SCAN+rVV10 without spin–orbit coupling or phonons, as the bare bands' conductivity masses, averaged over each edge's carriers at 300 K", "program": "The DFT code and BoltzTraP2 26.3.1"}, "notes": ["A carrier's mass is the harmonic mean over directions.", "The distance to the next band is the least at one k-point, among the states within 0.1 eV of the edge.", "A density-of-states mass is that of one band with both spins which would hold as many carriers.", "The moments are held in their order, which a real crystal may have lost at 300 K. Another order, even of nearly the same energy, can halve or double a heavy mass.", "Values are capped at 50 mₑ. A heavier mass is only rough, and the interpolation's noise can make it far too light.", "Coordinates of k are in the reciprocal axes of the conventional cell.", "The remaining notes are on the crystal's structure and ground state.", "r²SCAN binds monovalent Cu in oxides too weakly against divalent Cu and the metal, by about 0.1 eV for each Cu atom in our test against measurement. So it makes Cu₂O unstable against CuO and Cu, though the real one is stable.", "Without a U, the gap in r²SCAN+rVV10 of a compound with moments on an open d shell can be several times too narrow.", "r²SCAN+rVV10 can choose the wrong magnetic order, or give one to a crystal that really has none."], "caution": "Some of these results are doubtful; see the notes after them.", "structure": {"cell": {"a": 7.213, "b": 8.361, "c": 11.758, "alpha": 100.68, "beta": 99.96, "gamma": 105.11}, "sites": [["N", "2i", 0.1335, 0.2524, 0.3117], ["H", "2i", 0.051, 0.9739, 0.8019], ["H", "2i", 0.0825, 0.8539, 0.9795], ["H", "2i", 0.047, 0.8376, 0.322], ["H", "2i", 0.0979, 0.3842, 0.9316], ["H", "2i", 0.2229, 0.5869, 0.0275], ["H", "2i", 0.2844, 0.903, 0.3575], ["H", "2i", 0.3036, 0.6261, 0.2428], ["H", "2i", 0.3179, 0.4879, 0.4109], ["Cu", "2i", 0.1612, 0.1419, 0.4468], ["C", "2i", 0.0068, 0.2268, 0.1056], ["C", "2i", 0.023, 0.159, 0.2041], ["C", "2i", 0.0955, 0.4742, 0.0113], ["C", "2i", 0.1085, 0.3974, 0.1162], ["C", "2i", 0.2195, 0.4157, 0.6591], ["C", "2i", 0.2199, 0.4932, 0.2284], ["C", "2i", 0.2301, 0.4172, 0.3232], ["C", "2i", 0.2949, 0.7261, 0.6467], ["C", "2i", 0.3156, 0.605, 0.7108], ["C", "2i", 0.3574, 0.0264, 0.6178], ["C", "2i", 0.3853, 0.9013, 0.6908], ["C", "2i", 0.4317, 0.6669, 0.8264], ["C", "2i", 0.4717, 0.1605, 0.1266], ["C", "2i", 0.4939, 0.0456, 0.195], ["O", "2i", 0.1348, 0.3316, 0.7218], ["O", "2i", 0.1652, 0.9383, 0.3327], ["O", "2i", 0.1791, 0.0113, 0.5695], ["O", "2i", 0.2387, 0.3643, 0.5546], ["O", "2i", 0.5033, 0.1342, 0.6061], ["F", "2i", 0.1806, 0.6725, 0.5365], ["F", "2i", 0.3573, 0.1056, 0.0162], ["F", "2i", 0.3998, 0.8804, 0.1467], ["F", "2i", 0.4597, 0.5612, 0.8947]], "relaxed_in": "r²SCAN+rVV10", "starting_structure": "a measured one from the Crystallography Open Database"}, "values": {"electron_mass_mₑ": 19, "electron_masses_by_direction_mₑ": {"at 2° from b": 6.9, "at 5° from the normal to the bc plane": "over 50", "at 9° from the normal to the ab plane": "over 50"}, "electron_mass_within_layers_mₑ": 13, "electron_density_of_states_mass_mₑ": 6.5, "effective_density_of_conduction_states_at_300_K_per_cm3": 4.2e+20, "conduction_bottom_at": "zone-boundary point k = (0.5, −0.5, 0)", "distance_to_the_next_conduction_band_of_its_spin_eV": 0.04, "distance_to_the_conduction_bottom_of_the_other_spin_eV": 1.47, "hole_mass_mₑ": 21, "hole_masses_by_direction_mₑ": {"at 6° from b": 8.5, "at 9° from a": 48, "normal to the ab plane": "over 50"}, "hole_mass_within_layers_mₑ": 17, "hole_density_of_states_mass_mₑ": 8.8, "effective_density_of_valence_states_at_300_K_per_cm3": 6.6e+20, "valence_top_at": "Γ", "distance_to_the_next_valence_band_of_its_spin_eV": 0.05, "distance_to_the_valence_top_of_the_other_spin_eV": 0.26}, "ground_state": {"method": "r²SCAN+rVV10", "program": "dft", "energy_above_hull_meV_per_atom": 275, "magnetic_order": "ferromagnetic", "kind_of_order_is_decided_in_this_method": false}, "notes_on_the_results": {"notes": ["Electrons, whose edge lies at the zone-boundary point k = (0.5, −0.5, 0): 6.94 mₑ at 2° from b, 100 at 5° from the normal to the bc plane and 190 at 9° from the normal to the ab plane, with a harmonic mean of 18.9. Within the layers the mass runs from 6.95 mₑ along b to 190 at 11° from c, with a harmonic mean of 13.4, or 12.2 with the heavier counted as 50. Their density-of-states mass, that of one band with both spins which would hold as many carriers as all their valleys do, is 6.55 mₑ. At the edge's own wavevector, the next band of its spin lies 0.10 eV higher. Among the states within 0.1 eV of the edge, that vertical distance falls to about 0.04 eV. The other spin's edge lies about 1.47 eV higher.", "Holes, whose edge lies at Γ: 8.53 mₑ at 6° from b, 48.2 at 9° from a and 520 normal to the ab plane, with a harmonic mean of 21.4. Within the layers the mass runs from 8.60 mₑ at 2° from b to 340 at 12° from c, with a harmonic mean of 16.8, or 14.7 with the heavier counted as 50. Their density-of-states mass, that of one band with both spins which would hold as many carriers as all their valleys do, is 8.85 mₑ. At the edge's own wavevector, the next band of its spin lies 0.11 eV lower. Among the states within 0.1 eV of the edge, that vertical distance falls to about 0.05 eV. The other spin's edge lies about 0.26 eV lower.", "The gap of these bands, 1.80 eV, is well under HSE06's, 4.11, but HSE06 can overstate the gaps of such compounds, so either may be the nearer.", "The remaining notes are on the crystal's structure and ground state.", "Its volume ends 5% smaller than in the measured structure from which it began. The calculation leaves out thermal and zero-point expansion.", "The magnetic order is undecided, since the lowest states are too close to rank with confidence.", "The gap depends on the order: in r²SCAN+rVV10 and on the same k-points, another state, with opposed spins and no net moment, has a gap that is 0.05 eV wider."], "on_the_method": {"known_error": "We have no test on magnets or on bands as narrow as its electrons' and holes', whose masses depend strongly on the functional, and whose real carriers often hop as small polarons."}}, "run_times": {"this_property": ["r²SCAN+rVV10 single point with band energies, 5 runs (66 atoms, 60 k-points, spin-polarised): from 50 s (bands at 1 k-point) to 3.1 min (bands at 320 k-points) on 16 vCPUs (AMD EPYC), summing to 9.5 min.", "BoltzTraP2, band interpolation and Boltzmann transport (66 atoms, 5 bands, 213 irreducible k-points): 2 s on 4 vCPUs (AMD EPYC).", "Together these used 2.5 vCPU-hours."]}}